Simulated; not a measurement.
{"formula": "C20H14F4I2N4O2", "space_group": "P-1", "property": "electric field gradients and quadrupole couplings", "method": {"name": "r²SCAN+rVV10", "program": "dft", "known_error": "In our tests on 74 crystals, 83 quadrupole couplings of various elements lay typically 10% from the measured ones, and within 25% four times in five, though small ones can be far off."}, "notes": ["The gradients are for atoms at rest. Vzz is the tensor's principal value of largest size. A coupling is the size of eQVzz/h, for the isotope's tabulated quadrupole moment Q (Stone, IAEA, INDC(NDS)-0833, 2021). A site's number counts its element's sites in the structure's order.", "Spin–orbit coupling is left out, which can move the gradients at and beside I. In our tests it moved some heavy elements' by next to nothing, and Bi's in Bi₂Se₃ by over half.", "Our tests had no ²H, and no ¹⁴N in a molecule. Where water or a CH₃, NH₃ or NH₄ group turns, a measured coupling is an average, and can be far smaller.", "The remaining notes are on the crystal's structure and ground state.", "In a crystal of molecules, the gap in r²SCAN+rVV10 was typically 35 to 45% narrower than by G₀W₀ in our tests."], "values": {"sites": {"C1": {"Vzz_1e21_V_per_m2": 3.29, "asymmetry": 0.28}, "C2": {"Vzz_1e21_V_per_m2": 2.87, "asymmetry": 0.51}, "C3": {"Vzz_1e21_V_per_m2": 2.78, "asymmetry": 0.35}, "C4": {"Vzz_1e21_V_per_m2": 2.92, "asymmetry": 0.67}, "C5": {"Vzz_1e21_V_per_m2": 4.1, "asymmetry": 0.55}, "C6": {"Vzz_1e21_V_per_m2": 4.0, "asymmetry": 0.57}, "C7": {"Vzz_1e21_V_per_m2": 2.5, "asymmetry": 0.61}, "C8": {"Vzz_1e21_V_per_m2": -1.44, "asymmetry": 0.34}, "C9": {"Vzz_1e21_V_per_m2": 3.86, "asymmetry": 0.08}, "C10": {"Vzz_1e21_V_per_m2": 3.04, "asymmetry": 0.09}, "H1": {"Vzz_1e21_V_per_m2": 2.79, "asymmetry": 0.08, "isotope": "2H", "quadrupole_coupling_size_MHz": 0.193, "highest_NQR_line_MHz": 0.148}, "H2": {"Vzz_1e21_V_per_m2": 2.67, "asymmetry": 0.08, "isotope": "2H", "quadrupole_coupling_size_MHz": 0.185, "highest_NQR_line_MHz": 0.142}, "H3": {"Vzz_1e21_V_per_m2": 2.7, "asymmetry": 0.06, "isotope": "2H", "quadrupole_coupling_size_MHz": 0.187, "highest_NQR_line_MHz": 0.143}, "H4": {"Vzz_1e21_V_per_m2": 2.83, "asymmetry": 0.08, "isotope": "2H", "quadrupole_coupling_size_MHz": 0.195, "highest_NQR_line_MHz": 0.151}, "H5": {"Vzz_1e21_V_per_m2": 3.19, "asymmetry": 0.17, "isotope": "2H", "quadrupole_coupling_size_MHz": 0.221, "highest_NQR_line_MHz": 0.175}, "H6": {"Vzz_1e21_V_per_m2": 2.75, "asymmetry": 0.05, "isotope": "2H", "quadrupole_coupling_size_MHz": 0.19, "highest_NQR_line_MHz": 0.145}, "H7": {"Vzz_1e21_V_per_m2": 2.9, "asymmetry": 0.06, "isotope": "2H", "quadrupole_coupling_size_MHz": 0.201, "highest_NQR_line_MHz": 0.154}, "O": {"Vzz_1e21_V_per_m2": -13.9, "asymmetry": 0.37, "isotope": "17O", "quadrupole_coupling_size_MHz": 8.62, "highest_NQR_line_MHz": 2.52}, "N1": {"Vzz_1e21_V_per_m2": -8.41, "asymmetry": 0.27, "isotope": "14N", "quadrupole_coupling_size_MHz": 4.15, "highest_NQR_line_MHz": 3.4}, "N2": {"Vzz_1e21_V_per_m2": -6.55, "asymmetry": 0.49, "isotope": "14N", "quadrupole_coupling_size_MHz": 3.24, "highest_NQR_line_MHz": 2.83}, "I": {"Vzz_1e21_V_per_m2": 131, "asymmetry": 0.09, "Vzz_axis": "towards a neighbouring C", "isotope": "127I", "quadrupole_coupling_size_MHz": 2173, "highest_NQR_line_MHz": 651}, "F1": {"Vzz_1e21_V_per_m2": 28.3, "asymmetry": 0.15}, "F2": {"Vzz_1e21_V_per_m2": 28.3, "asymmetry": 0.16}}}, "structure": {"cell": {"a": 4.989, "b": 9.965, "c": 10.913, "alpha": 78.78, "beta": 79.46, "gamma": 84.09}, "sites": [["C", "2i", 0.0563, 0.4988, 0.43], ["C", "2i", 0.0666, 0.5283, 0.7683], ["C", "2i", 0.0776, 0.3896, 0.8527], ["C", "2i", 0.0902, 0.1478, 0.0207], ["C", "2i", 0.0866, 0.9421, 0.3941], ["C", "2i", 0.1233, 0.1121, 0.5138], ["C", "2i", 0.1241, 0.6424, 0.0422], ["C", "2i", 0.2132, 0.0556, 0.4056], ["C", "2i", 0.2938, 0.2917, 0.8322], ["C", "2i", 0.2996, 0.1692, 0.9175], ["H", "2i", 0.0881, 0.0536, 0.09], ["H", "2i", 0.136, 0.4196, 0.2122], ["H", "2i", 0.2142, 0.5914, 0.7882], ["H", "2i", 0.2982, 0.5696, 0.0237], ["H", "2i", 0.3298, 0.5271, 0.5911], ["H", "2i", 0.4553, 0.3125, 0.7512], ["H", "2i", 0.4646, 0.0911, 0.9045], ["O", "2i", 0.2984, 0.5154, 0.385], ["N", "2i", 0.1187, 0.7599, 0.9592], ["N", "2i", 0.1312, 0.5238, 0.6344], ["I", "2i", 0.49, 0.8554, 0.7425], ["F", "2i", 0.1594, 0.8841, 0.2908], ["F", "2i", 0.2412, 0.2194, 0.5326]], "relaxed_in": "r²SCAN+rVV10", "starting_structure": "a measured one from the Crystallography Open Database"}, "ground_state": {"method": "r²SCAN+rVV10", "program": "dft", "energy_above_hull_meV_per_atom": 325, "magnetic_order": "none"}, "notes_on_the_results": {"notes": ["By Löwdin's projections, I's p orbital along the axis of Vzz holds 0.99 electrons, and the two across it 1.93 each on average. These counts move charge from anions to cations, so they compare only between sites with like neighbours, and to about 0.03 electron. In our tests such counts followed large changes of a gradient, but not always those of about 10%."]}, "run_times": {"this_property": ["r²SCAN+rVV10 single point with electric field gradients (46 atoms, 84 k-points): 21 s on 16 vCPUs (Intel Xeon).", "r²SCAN+rVV10 single point (46 atoms, 84 k-points): 29 s on 16 vCPUs (AMD EPYC).", "Together these used 13 vCPU-minutes."]}}